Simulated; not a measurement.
{"formula": "TlPO4", "space_group": "Cmcm", "property": "large polarons", "method": {"name": "r²SCAN, by Fröhlich's model and Feynman's solution of it, from the band masses, the Born charges and the vibrations at Γ", "program": "dft", "known_error": "In our tests on six simple semiconductors and halides, the electrons' coupling lay within 20% of the value that follows from measurements in five (listed by Devreese, arXiv:cond-mat/0004497) and was half of it in CuCl (whose measured phonon we took from memory), and holes, edges of d or f bands and compounds of Pb, Bi or Po weren't tested."}, "notes": ["Spin–orbit coupling is left out. Where an edge is made of the levels of Tl, other than s levels, it can change that carrier's mass severalfold, and the other values change with the mass.", "Masses are in electron masses, at the polar phonons' energy from each band edge, and α is the Fröhlich coupling. The model leaves out short-range forces, which can trap a carrier whatever its α.", "Here k is in the reciprocal vectors of the cell that is given.", "The remaining notes are on the crystal's structure and ground state.", "The gap in r²SCAN is typically 20 to 30% too narrow, by our tests."], "caution": "Some of these results are doubtful; see the notes after them.", "values": {"electron_frohlich_coupling": 2.52, "electron_polaron_binding_meV": 98, "electron_polaron_mass_m_e": 0.55, "hole_frohlich_coupling": 5.35, "hole_polaron_binding_meV": 220, "hole_polaron_mass_m_e": null, "mean_longitudinal_polar_phonon_meV": 38}, "structure": {"cell": {"a": 5.441, "b": 8.097, "c": 7.151}, "sites": [["Tl", "4a", 0, 0, 0], ["P", "4c", 0, 0.3546, 0.25], ["O", "8f", 0, 0.2577, 0.0673], ["O", "8g", 0.2335, 0.467, 0.25]], "relaxed_in": "r²SCAN", "starting_structure": "a measured one from the Crystallography Open Database"}, "ground_state": {"method": "r²SCAN", "program": "dft", "energy_above_hull_meV_per_atom": 0, "magnetic_order": "none"}, "notes_on_the_results": {"notes": ["ε∞ is 3.66 and ε₀ is too large to be sure of, and 1/ε∞ − 1/ε₀, as a mean over directions, is 0.201. The longitudinal polar modes that screen most lie between 8 and 139 meV. One mean stands for them only roughly.", "Electrons, at Γ: the conductivity mass is 0.33, and α uses ⟨√m⟩² = 0.33. Summed over the polar modes, α is 2.52, and with a mean phonon of 38 meV the length √(ħ/2mω) is 17.4 Å. The polaron is bound by 98.3 meV, and its mass is 0.55.", "Holes, at the zone-boundary point k = (0, 1, 0): the conductivity mass is 1.5, and α uses ⟨√m⟩² = 1.6. Summed over the polar modes, α is 5.35, and with a mean phonon of 38 meV the length √(ħ/2mω) is 8.0 Å. The polaron is bound by 220 meV, and its mass is 9.0. With the band's anisotropy, the coupling is taken to add to the polaron's mass as α = 5.79 would in a round band. The polaron's mass counts as no value, since at so strong a coupling it rises steeply with any error in α, and the carrier may trap itself.", "With so narrow a calculated gap, ε∞ and a light band's mass can be far off, and the polarons' values with them."]}, "run_times": {"this_property": ["r²SCAN DFPT Γ-point phonons, permittivity and Born charges with their ground state (12 atoms, 96 k-points, further k-points of its own for the field's response): 84 s on 4 vCPUs (AMD EPYC).", "r²SCAN single point with band energies, 3 runs (12 atoms, 60 k-points): from 13 s (bands at 6 k-points) to 17 s (bands at 56 k-points) on 4 vCPUs (Intel Xeon), summing to 46 s.", "Together these used 8.7 vCPU-minutes."]}}